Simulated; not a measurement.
{"formula": "KBaY(BO3)2", "space_group": "R3m", "property": "Bader charges", "method": {"name": "r²SCAN, with Bader's analysis of the density", "program": "our DFT code", "known_error": "In our tests on over 100 crystals, our DFT code's and VASP's mean charges of an element differed by 0.01 e in the median, and by about 0.3 e at most, in perchlorates, where our DFT code's match a calculation with all the electrons."}, "notes": ["A Bader charge is not an oxidation state: in a salt it's usually smaller, and in an alloy it also counts how the atoms share the space.", "Our own script averages the atoms' charges, and gives any maximum of the density on a bond between two like atoms of a non-metal or metalloid to those atoms.", "The remaining notes are on the crystal's structure and ground state.", "The gap in r²SCAN is typically 20 to 30% too narrow, by our tests."], "structure": {"cell": {"a": 5.437, "c": 17.707}, "sites": [["K", "3a", 0, 0, 0], ["Ba", "3a", 0, 0, 0.4289], ["Y", "3a", 0, 0, 0.2218], ["B", "3a", 0, 0, 0.634], ["B", "3a", 0, 0, 0.8092], ["O", "9b", 0.1465, 0.8535, 0.8087], ["O", "9b", 0.1865, 0.8135, 0.3002]], "relaxed_in": "r²SCAN", "starting_structure": "a calculated one from the Materials Project"}, "values": {"mean_charges_e": {"K": 0.84, "Ba": 1.62, "Y": 2.28, "B": 2.4, "O": -1.59}, "mean_basin_volumes_Å3": {"K": 17.6, "Ba": 23.6, "Y": 12.3, "B": 1.6, "O": 15.7}}, "ground_state": {"method": "r²SCAN", "program": "our DFT code", "energy_above_hull_meV_per_atom": 0, "magnetic_order": "none"}, "run_times": {"this_property": ["Our DFT code, r²SCAN single point with Bader charges (11 atoms, 245 k-points): 8 s on 4 vCPUs (AMD EPYC)."]}}